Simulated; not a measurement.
{"formula": "BaGeSe2", "space_group": "Pmc2_1", "property": "electric field gradients and quadrupole couplings", "method": {"name": "r²SCAN+rVV10", "program": "dft", "known_error": "In our tests on 74 crystals, 83 quadrupole couplings of various elements lay typically 10% from the measured ones, and within 25% four times in five, though small ones can be far off."}, "notes": ["The gradients are for atoms at rest. Vzz is the tensor's principal value of largest size. A coupling is the size of eQVzz/h, for the isotope's tabulated quadrupole moment Q (Stone, IAEA, INDC(NDS)-0833, 2021). A site's number counts its element's sites in the structure's order."], "caution": "The crystal's structure or ground state is in some doubt; see the notes after the results.", "structure": {"cell": {"a": 4.284, "b": 4.554, "c": 11.793}, "sites": [["Ba", "2a", 0, 0.2101, 0], ["Ge", "2b", 0.5, 0.3822, 0.2296], ["Se", "2a", 0, 0.277, 0.716], ["Se", "2b", 0.5, 0.2936, 0.43]], "relaxed_in": "r²SCAN+rVV10", "starting_structure": "a calculated one from the Open Quantum Materials Database"}, "values": {"sites": {"Ba": {"Vzz_1e21_V_per_m2": -6.34, "asymmetry": 0.06, "Vzz_axis": "at 44° to its shortest bond (to Se)", "isotope": "137Ba", "quadrupole_coupling_size_MHz": 36.2, "highest_NQR_line_MHz": 18.1}, "Ge": {"Vzz_1e21_V_per_m2": -14.4, "asymmetry": 0.07, "isotope": "73Ge", "quadrupole_coupling_size_MHz": 68.2, "highest_NQR_line_MHz": 11.4}, "Se1": {"Vzz_1e21_V_per_m2": -25.1, "asymmetry": 0.76}, "Se2": {"Vzz_1e21_V_per_m2": 26.1, "asymmetry": 0.22}}}, "ground_state": {"method": "r²SCAN+rVV10", "program": "dft", "energy_above_hull_meV_per_atom": 82, "magnetic_order": "none"}, "notes_on_the_results": {"notes": ["Among the atoms of Ba, Vzz lies along 2 different directions.", "The remaining notes are on the crystal's structure and ground state.", "At its size, the gap in r²SCAN+rVV10 is typically 20 to 40% too narrow, by our tests, and can be under half the real one."]}, "run_times": {"this_property": ["r²SCAN+rVV10 single point with electric field gradients (8 atoms, 168 k-points): 25 s on 4 vCPUs (AMD EPYC)."]}}